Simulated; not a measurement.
{"formula": "LiRh", "space_group": "P-6m2", "property": "a calculation that gave no result", "of": {"calculation": "magnetocrystalline anisotropy", "settings": {"functional": "r2SCAN", "self-consistent": false}}, "method": {"name": "magnetocrystalline anisotropy, for the crystal as relaxed in r²SCAN", "program": "dft"}, "caution": "The crystal's structure or ground state is in some doubt; see the notes after the results.", "structure": {"cell": {"a": 2.646, "c": 4.328}, "sites": [["Li", "1a", 0, 0, 0], ["Rh", "1d", "1/3", "2/3", 0.5]], "relaxed_in": "r²SCAN", "starting_structure": "a calculated one from the Materials Project"}, "ground_state": {"method": "r²SCAN", "program": "dft", "energy_above_hull_meV_per_atom": 0, "magnetic_order": "antiferromagnetic", "kind_of_order_is_decided_in_this_method": false}, "notes_on_the_results": {"notes": ["The anisotropy is not settled, since the spins' response to spin–orbit coupling could not be solved.", "The remaining notes are on the crystal's structure and ground state.", "The magnetic order is undecided, since the lowest states are too close to rank with confidence. DFT often gives a metal weak moments that the real one lacks, so this one's may not be real.", "The ground state leaves out spin–orbit coupling, which is strong on Rh, and can change or remove the moments, and with them the order and any gap."]}, "run_times": {"this_calculation": ["r²SCAN single point with force-theorem magnetic anisotropy (4 atoms, 980 k-points, spin-polarised): 23 s on 4 vCPUs (AMD EPYC).", "pymatgen, Ewald sums of magnetic dipoles: 1 s on 4 vCPUs (Intel Xeon).", "r²SCAN single point with force-theorem magnetic anisotropy, stopped by an error (4 atoms, 980 k-points, 7,840-point k-mesh for the non-self-consistent bands, spin-polarised): 28 s on 16 vCPUs (AMD EPYC).", "Together these used 9.1 vCPU-minutes."]}}